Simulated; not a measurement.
{"material": "amorphous Mg₀.₆Al₀.₄O₁.₀₃N₀.₁₁ on GaN", "family": "amorphous insulators on GaN and silicon carbide", "design": {"channel": "GaN", "host": "Mg", "guest": "Al", "share": 0.4, "nitrogen": 0.1}, "what": "one periodic stack of amorphous Mg₀.₆Al₀.₄O₁.₀₃N₀.₁₁ and GaN(0001), with two interfaces", "formula": "Al26Ga120Mg39H18N128O75", "method": "Quenched from the melt with the learned potential PET-MAD, and partly relaxed in r²SCAN with the channel's inner planes held. The barriers use this stack's line-up, HSE06 edges for the channel, and dielectric-dependent PBE0 edges for the vibrating glass. The channel is two mirrored halves, whose backs are capped with hydrogen and face each other across a gap.", "check_against_measurements": {"summary": "Barriers for holes were compared with 18 photoemission values from three groups, mostly of simple oxides on GaN. A change of insulator within one group's values was 0.63 eV off, against 1.03 eV for predicting no change, but among the metal oxides alone it was hardly better than predicting no change. Barriers for electrons failed the same check (1.6 eV off, no better than no change), and oxynitrides, the interface's own dipole and the other properties are unchecked.", "properties": {"barrier for holes": {"bar": "missed, with an error in a change of 0.63 eV, where 0.5 was allowed and predicting no change gives 1.03", "least_change_taken_as_resolved": "0.65 eV"}}, "failed": {"barrier for electrons": "an error in a change of 1.63 eV, against a bar of 0.50 and 1.60 for predicting no change"}}, "known_limit": "Against 12 measured cases on GaN and SiC, ten of this method's conduction edges were within about 0.8 eV, as often high as low. MgO's was about 3 eV too low, and that of an oxide of Al and Ti 1.5 eV too high. So a change in the barrier for electrons between insulators was no better than predicting none.", "caveats": ["By our own rule, a cell is partly crystallised if its cations' strongest Bragg peak is over half a perfect crystal's. Glassy ones have 0.15 to 0.4 of it, and some lie between.", "The hybrid's gaps of these glasses can miss those of real films by about 2 eV either way. Silica's is 9.9 eV against a measured 8.9 (Afanas'ev and Stesmans, 2000), and MgO's barriers on GaN are 2.3 eV for holes and 0.1 for electrons, against a measured 1.2 and 2.8 (Supardan and colleagues, 2019)."], "why_null": "On GaN, this method put the conduction edge about 3 eV too low for MgO, and 1.5 eV too high for an oxide of Al and Ti, so it gives no barrier for electrons for insulators like those.", "against_photoemission": "This very pair wasn't compared. In the check's MgO on GaN, the insulator's conduction edge over the channel's valence edge is 2.91 eV below one group's measured value, and the barrier for holes is 1.12 eV above one group's measured value. Nitrogen moves the valence edge, and this design may miss by another amount.", "quench_ps": 13.8, "partly_crystallised": false, "strongest_bragg_peak_of_the_cations": 0.259, "barriers_ev": {"electrons": null, "holes": 0.629}, "r2scan_gap_at_one_k_point_ev": 2.008, "largest_force_left_ev_angstrom": 0.145, "structure_from_learned_potential": {"lattice_angstrom": [[9.567, 5.524, 0.0], [-9.567, 5.524, 0.0], [0.0, 0.0, 47.564]], "sites_fractional": [["Ga", 0.0018, 0.5014, 0.5882], ["Ga", 0.1663, 0.8326, 0.5924], ["Ga", 0.0072, 0.0037, 0.5872], ["Ga", 0.1718, 0.3282, 0.5883], ["Ga", 0.3338, 0.6678, 0.5876], ["Ga", 0.3429, 0.1681, 0.5873], ["Ga", 0.5046, 0.5043, 0.5892], ["Ga", 0.6756, 0.8393, 0.5914], ["Ga", 0.5055, 0.0044, 0.5912], ["Ga", 0.6705, 0.3393, 0.5912], ["Ga", 0.8375, 0.6732, 0.5893], ["Ga", 0.8377, 0.1735, 0.5908], ["N", 0.1666, 0.669, 0.5757], ["N", 0.3361, 0.9955, 0.5771], ["N", 0.174, 0.1647, 0.5744], ["N", 0.3354, 0.5003, 0.5757], ["N", 0.5069, 0.8376, 0.5783], ["N", 0.5055, 0.3376, 0.5758], ["N", 0.6705, 0.6736, 0.5761], ["N", 0.8391, 0.0071, 0.5769], ["N", 0.6703, 0.1709, 0.5767], ["N", 0.8358, 0.5045, 0.5764], ["N", 0.0051, 0.8356, 0.576], ["N", 0.005, 0.3342, 0.5768], ["Ga", 0.1663, 0.6675, 0.535], ["Ga", 0.3332, 0.9981, 0.5356], ["Ga", 0.1676, 0.1664, 0.5341], ["Ga", 0.3338, 0.4998, 0.5349], ["Ga", 0.5018, 0.8346, 0.5358], ["Ga", 0.5012, 0.3343, 0.535], ["Ga", 0.6671, 0.6679, 0.5352], ["Ga", 0.8335, 0.001, 0.5354], ["Ga", 0.667, 0.1674, 0.5357], ["Ga", 0.8329, 0.5003, 0.5353], ["Ga", 0.0011, 0.833, 0.5351], ["Ga", 0.0004, 0.333, 0.5352], ["N", 0.0, 0.5, 0.5218], ["N", 0.1667, 0.8333, 0.5218], ["N", 0.0, 0.0, 0.5218], ["N", 0.1667, 0.3333, 0.5218], ["N", 0.3333, 0.6667, 0.5218], ["N", 0.3333, 0.1667, 0.5218], ["N", 0.5, 0.5, 0.5218], ["N", 0.6667, 0.8333, 0.5218], ["N", 0.5, 0.0, 0.5218], ["N", 0.6667, 0.3333, 0.5218], ["N", 0.8333, 0.6667, 0.5218], ["N", 0.8333, 0.1667, 0.5218], ["Ga", 0.0, 0.5, 0.4807], ["Ga", 0.1667, 0.8333, 0.4807], ["Ga", 0.0, 0.0, 0.4807], ["Ga", 0.1667, 0.3333, 0.4807], ["Ga", 0.3333, 0.6667, 0.4807], ["Ga", 0.3333, 0.1667, 0.4807], ["Ga", 0.5, 0.5, 0.4807], ["Ga", 0.6667, 0.8333, 0.4807], ["Ga", 0.5, 0.0, 0.4807], ["Ga", 0.6667, 0.3333, 0.4807], ["Ga", 0.8333, 0.6667, 0.4807], ["Ga", 0.8333, 0.1667, 0.4807], ["N", 0.1667, 0.6667, 0.4672], ["N", 0.3333, 1.0, 0.4672], ["N", 0.1667, 0.1667, 0.4672], ["N", 0.3333, 0.5, 0.4672], ["N", 0.5, 0.8333, 0.4672], ["N", 0.5, 0.3333, 0.4672], ["N", 0.6667, 0.6667, 0.4672], ["N", 0.8333, 1.0, 0.4672], ["N", 0.6667, 0.1667, 0.4672], ["N", 0.8333, 0.5, 0.4672], ["N", 0.0, 0.8333, 0.4672], ["N", 1.0, 0.3333, 0.4672], ["Ga", 0.1667, 0.6667, 0.4261], ["Ga", 0.3333, 1.0, 0.4261], ["Ga", 0.1667, 0.1667, 0.4261], ["Ga", 0.3333, 0.5, 0.4261], ["Ga", 0.5, 0.8333, 0.4261], ["Ga", 0.5, 0.3333, 0.4261], ["Ga", 0.6667, 0.6667, 0.4261], ["Ga", 0.8333, 1.0, 0.4261], ["Ga", 0.6667, 0.1667, 0.4261], ["Ga", 0.8333, 0.5, 0.4261], ["Ga", 0.0, 0.8333, 0.4261], ["Ga", 1.0, 0.3333, 0.4261], ["N", 0.0, 0.5, 0.4126], ["N", 0.1667, 0.8333, 0.4126], ["N", 0.0, 0.0, 0.4126], ["N", 0.1667, 0.3333, 0.4126], ["N", 0.3333, 0.6667, 0.4126], ["N", 0.3333, 0.1667, 0.4126], ["N", 0.5, 0.5, 0.4126], ["N", 0.6667, 0.8333, 0.4126], ["N", 0.5, 0.0, 0.4126], ["N", 0.6667, 0.3333, 0.4126], ["N", 0.8333, 0.6667, 0.4126], ["N", 0.8333, 0.1667, 0.4126], ["Ga", 0.0, 0.5, 0.3715], ["Ga", 0.1667, 0.8333, 0.3715], ["Ga", 0.0, 0.0, 0.3715], ["Ga", 0.1667, 0.3333, 0.3715], ["Ga", 0.3333, 0.6667, 0.3715], ["Ga", 0.3333, 0.1667, 0.3715], ["Ga", 0.5, 0.5, 0.3715], ["Ga", 0.6667, 0.8333, 0.3715], ["Ga", 0.5, 0.0, 0.3715], ["Ga", 0.6667, 0.3333, 0.3715], ["Ga", 0.8333, 0.6667, 0.3715], ["Ga", 0.8333, 0.1667, 0.3715], ["N", 0.1667, 0.6667, 0.358], ["N", 0.3333, 1.0, 0.358], ["N", 0.1667, 0.1667, 0.358], ["N", 0.3333, 0.5, 0.358], ["N", 0.5, 0.8333, 0.358], ["N", 0.5, 0.3333, 0.358], ["N", 0.6667, 0.6667, 0.358], ["N", 0.8333, 1.0, 0.358], ["N", 0.6667, 0.1667, 0.358], ["N", 0.8333, 0.5, 0.358], ["N", 0.0, 0.8333, 0.358], ["N", 1.0, 0.3333, 0.358], ["H", 0.3333, 1.0, 0.3366], ["H", 0.1667, 0.1667, 0.3366], ["H", 0.3333, 0.5, 0.3366], ["H", 0.5, 0.8333, 0.3366], ["H", 0.6667, 0.6667, 0.3366], ["H", 0.6667, 0.1667, 0.3366], ["H", 0.8333, 0.5, 0.3366], ["H", 0.0, 0.8333, 0.3366], ["H", 1.0, 0.3333, 0.3366], ["Ga", 0.9966, 0.5004, 0.0022], ["Ga", 0.1622, 0.8303, 0.0019], ["Ga", 0.9988, 0.9974, 0.9965], ["Ga", 0.1622, 0.3304, 0.0009], ["Ga", 0.3306, 0.6652, 0.0018], ["Ga", 0.331, 0.1631, 0.0037], ["Ga", 0.4948, 0.4972, 0.9989], ["Ga", 0.6635, 0.8316, 0.9987], ["Ga", 0.5006, 0.9987, 0.9992], ["Ga", 0.6641, 0.3351, 0.9995], ["Ga", 0.8268, 0.6654, 0.997], ["Ga", 0.831, 0.1718, 0.0005], ["N", 0.1639, 0.6657, 0.0144], ["N", 0.3321, 0.9956, 0.0138], ["N", 0.1618, 0.1621, 0.014], ["N", 0.3294, 0.4975, 0.0138], ["N", 0.499, 0.8325, 0.0134], ["N", 0.4973, 0.3325, 0.0141], ["N", 0.6621, 0.6652, 0.0127], ["N", 0.8324, 0.0014, 0.0113], ["N", 0.6643, 0.1682, 0.0139], ["N", 0.8308, 0.5031, 0.0134], ["N", 0.9936, 0.8299, 0.0126], ["N", 0.9986, 0.3344, 0.014], ["Ga", 0.1665, 0.6666, 0.0553], ["Ga", 0.3339, 0.9992, 0.055], ["Ga", 0.165, 0.1654, 0.0548], ["Ga", 0.3335, 0.4994, 0.0547], ["Ga", 0.5008, 0.8338, 0.0545], ["Ga", 0.5006, 0.3341, 0.0549], ["Ga", 0.6664, 0.6665, 0.0539], ["Ga", 0.8336, 1.0, 0.0535], ["Ga", 0.6664, 0.1671, 0.0546], ["Ga", 0.8325, 0.5011, 0.0544], ["Ga", 0.998, 0.8327, 0.0539], ["Ga", 1.0, 0.3332, 0.0551], ["N", 0.0, 0.5, 0.0681], ["N", 0.1667, 0.8333, 0.0681], ["N", 0.0, 0.0, 0.0681], ["N", 0.1667, 0.3333, 0.0681], ["N", 0.3333, 0.6667, 0.0681], ["N", 0.3333, 0.1667, 0.0681], ["N", 0.5, 0.5, 0.0681], ["N", 0.6667, 0.8333, 0.0681], ["N", 0.5, 0.0, 0.0681], ["N", 0.6667, 0.3333, 0.0681], ["N", 0.8333, 0.6667, 0.0681], ["N", 0.8333, 0.1667, 0.0681], ["Ga", 0.0, 0.5, 0.1092], ["Ga", 0.1667, 0.8333, 0.1092], ["Ga", 0.0, 0.0, 0.1092], ["Ga", 0.1667, 0.3333, 0.1092], ["Ga", 0.3333, 0.6667, 0.1092], ["Ga", 0.3333, 0.1667, 0.1092], ["Ga", 0.5, 0.5, 0.1092], ["Ga", 0.6667, 0.8333, 0.1092], ["Ga", 0.5, 0.0, 0.1092], ["Ga", 0.6667, 0.3333, 0.1092], ["Ga", 0.8333, 0.6667, 0.1092], ["Ga", 0.8333, 0.1667, 0.1092], ["N", 0.1667, 0.6667, 0.1227], ["N", 0.3333, 1.0, 0.1227], ["N", 0.1667, 0.1667, 0.1227], ["N", 0.3333, 0.5, 0.1227], ["N", 0.5, 0.8333, 0.1227], ["N", 0.5, 0.3333, 0.1227], ["N", 0.6667, 0.6667, 0.1227], ["N", 0.8333, 1.0, 0.1227], ["N", 0.6667, 0.1667, 0.1227], ["N", 0.8333, 0.5, 0.1227], ["N", 0.0, 0.8333, 0.1227], ["N", 1.0, 0.3333, 0.1227], ["Ga", 0.1667, 0.6667, 0.1638], ["Ga", 0.3333, 1.0, 0.1638], ["Ga", 0.1667, 0.1667, 0.1638], ["Ga", 0.3333, 0.5, 0.1638], ["Ga", 0.5, 0.8333, 0.1638], ["Ga", 0.5, 0.3333, 0.1638], ["Ga", 0.6667, 0.6667, 0.1638], ["Ga", 0.8333, 1.0, 0.1638], ["Ga", 0.6667, 0.1667, 0.1638], ["Ga", 0.8333, 0.5, 0.1638], ["Ga", 0.0, 0.8333, 0.1638], ["Ga", 1.0, 0.3333, 0.1638], ["N", 0.0, 0.5, 0.1773], ["N", 0.1667, 0.8333, 0.1773], ["N", 0.0, 0.0, 0.1773], ["N", 0.1667, 0.3333, 0.1773], ["N", 0.3333, 0.6667, 0.1773], ["N", 0.3333, 0.1667, 0.1773], ["N", 0.5, 0.5, 0.1773], ["N", 0.6667, 0.8333, 0.1773], ["N", 0.5, 0.0, 0.1773], ["N", 0.6667, 0.3333, 0.1773], ["N", 0.8333, 0.6667, 0.1773], ["N", 0.8333, 0.1667, 0.1773], ["Ga", 0.0, 0.5, 0.2184], ["Ga", 0.1667, 0.8333, 0.2184], ["Ga", 0.0, 0.0, 0.2184], ["Ga", 0.1667, 0.3333, 0.2184], ["Ga", 0.3333, 0.6667, 0.2184], ["Ga", 0.3333, 0.1667, 0.2184], ["Ga", 0.5, 0.5, 0.2184], ["Ga", 0.6667, 0.8333, 0.2184], ["Ga", 0.5, 0.0, 0.2184], ["Ga", 0.6667, 0.3333, 0.2184], ["Ga", 0.8333, 0.6667, 0.2184], ["Ga", 0.8333, 0.1667, 0.2184], ["N", 0.1667, 0.6667, 0.2319], ["N", 0.3333, 1.0, 0.2319], ["N", 0.1667, 0.1667, 0.2319], ["N", 0.3333, 0.5, 0.2319], ["N", 0.5, 0.8333, 0.2319], ["N", 0.5, 0.3333, 0.2319], ["N", 0.6667, 0.6667, 0.2319], ["N", 0.8333, 1.0, 0.2319], ["N", 0.6667, 0.1667, 0.2319], ["N", 0.8333, 0.5, 0.2319], ["N", 0.0, 0.8333, 0.2319], ["N", 1.0, 0.3333, 0.2319], ["H", 0.3333, 1.0, 0.2533], ["H", 0.1667, 0.1667, 0.2533], ["H", 0.3333, 0.5, 0.2533], ["H", 0.5, 0.8333, 0.2533], ["H", 0.6667, 0.6667, 0.2533], ["H", 0.6667, 0.1667, 0.2533], ["H", 0.8333, 0.5, 0.2533], ["H", 0.0, 0.8333, 0.2533], ["H", 1.0, 0.3333, 0.2533], ["O", 0.6572, 0.4377, 0.7386], ["O", 0.3002, 0.2763, 0.916], ["O", 0.6989, 0.9768, 0.742], ["O", 0.3869, 0.8078, 0.7402], ["Mg", 0.0691, 0.3247, 0.7378], ["Al", 0.1567, 0.6442, 0.6402], ["O", 0.6526, 0.8295, 0.9589], ["O", 0.7959, 0.1625, 0.801], ["O", 0.2122, 0.457, 0.6694], ["O", 0.4537, 0.6982, 0.6939], ["Mg", 0.0102, 0.5042, 0.8898], ["Mg", 0.3914, 0.8844, 0.8388], ["O", 0.9751, 0.5214, 0.8189], ["Al", 0.8726, 0.8634, 0.6427], ["O", 0.2314, 0.9899, 0.9146], ["O", 0.9275, 0.8623, 0.6771], ["Al", 0.1593, 0.4051, 0.859], ["O", 0.5084, 0.52, 0.6274], ["N", 0.4775, 0.478, 0.9587], ["Al", 0.163, 0.6621, 0.9501], ["Mg", 0.6639, 0.3816, 0.6988], ["O", 0.5416, 0.1558, 0.9049], ["O", 0.0012, 0.5105, 0.9619], ["O", 0.3166, 0.8861, 0.8761], ["O", 0.6106, 0.6562, 0.8354], ["N", 0.8238, 0.047, 0.9124], ["Mg", 0.2119, 0.8287, 0.7327], ["O", 0.8382, 0.3728, 0.911], ["Al", 0.513, 0.1838, 0.644], ["Al", 0.1516, 0.5629, 0.8183], ["Mg", 0.5194, 0.9339, 0.7662], ["Al", 0.8375, 0.3575, 0.6442], ["Mg", 0.8459, 0.7113, 0.7062], ["Mg", 0.7795, 0.7545, 0.8113], ["Mg", 0.9856, 0.1555, 0.9423], ["Mg", 0.8395, 0.2056, 0.6985], ["Mg", 0.6031, 0.7493, 0.8727], ["Mg", 0.3312, 0.4928, 0.638], ["Mg", 0.9865, 0.508, 0.7121], ["Mg", 0.8065, 0.2009, 0.8903], ["Mg", 0.0197, 0.9976, 0.8359], ["Al", 0.2406, 0.9356, 0.8002], ["Mg", 0.4737, 0.7001, 0.819], ["O", 0.8148, 0.9085, 0.7877], ["O", 0.1721, 0.6674, 0.6765], ["N", 0.6752, 0.3521, 0.9598], ["O", 0.4673, 0.53, 0.7509], ["O", 0.7898, 0.6579, 0.9576], ["O", 0.8245, 0.7003, 0.6274], ["Mg", 0.0337, 0.6977, 0.8376], ["O", 0.9762, 0.9807, 0.738], ["O", 0.5372, 0.0359, 0.6313], ["O", 0.7398, 0.2534, 0.8541], ["Al", 0.8393, 0.363, 0.9478], ["Mg", 0.5104, 0.1687, 0.945], ["Mg", 0.5475, 0.2733, 0.7621], ["Al", 0.687, 0.0262, 0.6456], ["Mg", 0.4731, 0.6609, 0.9452], ["Al", 0.8795, 0.9902, 0.8816], ["O", 0.1604, 0.3045, 0.9622], ["O", 0.6923, 0.5856, 0.7906], ["O", 0.4076, 0.039, 0.8164], ["Al", 0.8236, 0.6751, 0.8679], ["Al", 0.6452, 0.5715, 0.7558], ["Al", 0.6477, 0.4941, 0.945], ["O", 0.889, 0.3152, 0.7343], ["Al", 0.8061, 0.903, 0.7503], ["O", 0.2044, 0.9272, 0.7652], ["N", 0.8402, 0.0147, 0.8445], ["O", 0.5215, 0.0147, 0.961], ["Mg", 0.5305, 0.5812, 0.7039], ["Mg", 0.1138, 0.8139, 0.6778], ["Al", 0.2327, 0.2008, 0.8833], ["Mg", 0.5514, 0.8879, 0.7096], ["O", 0.4682, 0.7809, 0.8546], ["N", 0.1901, 0.2801, 0.7613], ["O", 0.1634, 0.8229, 0.9615], ["O", 0.9227, 0.7874, 0.8376], ["O", 0.4072, 0.3846, 0.8159], ["N", 0.6724, 0.3462, 0.6312], ["Mg", 0.1408, 0.0704, 0.7638], ["O", 0.0279, 0.0061, 0.6268], ["Al", 0.1949, 0.1465, 0.64], ["Al", 0.3446, 0.35, 0.7401], ["O", 0.1485, 0.7953, 0.6308], ["Mg", 0.1399, 0.8042, 0.8974], ["Mg", 0.6066, 0.1472, 0.8089], ["N", 0.0103, 0.9883, 0.9564], ["Al", 0.5881, 0.4852, 0.8207], ["O", 0.1741, 0.0505, 0.8102], ["O", 0.2967, 0.5904, 0.7958], ["O", 0.6876, 0.031, 0.6819], ["Mg", 0.3337, 0.708, 0.8856], ["Mg", 0.0213, 0.0372, 0.6994], ["Al", 0.3771, 0.0534, 0.8902], ["O", 0.9721, 0.6613, 0.8782], ["O", 0.0652, 0.0628, 0.8762], ["O", 0.286, 0.3709, 0.8696], ["O", 0.3537, 0.1639, 0.8668], ["O", 0.3813, 0.211, 0.7348], ["O", 0.2647, 0.9536, 0.7005], ["O", 0.8394, 0.3743, 0.6814], ["O", 0.505, 0.2116, 0.6804], ["O", 0.9947, 0.4945, 0.6282], ["O", 0.6235, 0.4788, 0.9079], ["Mg", 0.6655, 0.3475, 0.8867], ["Mg", 0.6789, 0.0112, 0.9432], ["O", 0.1763, 0.5287, 0.7252], ["O", 0.1667, 0.6546, 0.9135], ["Mg", 0.6694, 0.53, 0.6448], ["O", 0.2024, 0.2983, 0.6252], ["O", 0.2069, 0.7743, 0.8171], ["Mg", 0.783, 0.4083, 0.8281], ["O", 0.1065, 0.3678, 0.8233], ["Al", 0.3155, 0.3109, 0.9512], ["O", 0.2998, 0.6414, 0.6252], ["Mg", 0.8195, 0.8373, 0.9384], ["Mg", 0.3328, 0.6173, 0.7535], ["O", 0.1891, 0.5788, 0.8572], ["O", 0.3496, 0.4042, 0.7054], ["O", 0.0242, 0.2203, 0.7005], ["O", 0.6786, 0.5582, 0.6853], ["O", 0.3507, 0.1503, 0.6269], ["O", 0.3237, 0.1522, 0.9629], ["Mg", 0.251, 0.3803, 0.7977], ["O", 0.7255, 0.7284, 0.7357], ["Al", 0.2701, 0.5995, 0.6928], ["O", 0.7948, 0.7949, 0.8887], ["O", 0.0101, 0.696, 0.7141], ["O", 0.3125, 0.6632, 0.9629], ["O", 0.5843, 0.1282, 0.7667], ["O", 0.7108, 0.5047, 0.8518], ["O", 0.0005, 0.3223, 0.8761], ["Al", 0.7482, 0.9885, 0.8112], ["Al", 0.1945, 0.3086, 0.6859], ["Mg", 0.4399, 0.4622, 0.8991], ["Mg", 0.9045, 0.2358, 0.8367], ["Mg", 0.773, 0.1747, 0.7602], ["O", 0.5644, 0.8966, 0.8039], ["O", 0.8255, 0.1921, 0.6313], ["O", 0.4634, 0.6497, 0.9041], ["O", 0.8425, 0.2055, 0.9608], ["Al", 0.3416, 0.1337, 0.6992], ["N", 0.2079, 0.1535, 0.6777], ["Al", 0.1712, 0.9856, 0.9487], ["O", 0.7271, 0.8961, 0.6312], ["O", 0.6018, 0.3251, 0.8075], ["Mg", 0.374, 0.1973, 0.8258]]}, "structure_after_r2scan": {"lattice_angstrom": [[9.567, 5.524, 0.0], [-9.567, 5.524, 0.0], [0.0, 0.0, 47.564]], "sites_fractional": [["Ga", 0.0018, 0.5014, 0.5888], ["Ga", 0.166, 0.8318, 0.5924], ["Ga", 0.0071, 0.0035, 0.5877], ["Ga", 0.1718, 0.3285, 0.5887], ["Ga", 0.3335, 0.6675, 0.5878], ["Ga", 0.3421, 0.1678, 0.5875], ["Ga", 0.504, 0.5038, 0.5894], ["Ga", 0.6755, 0.8388, 0.5916], ["Ga", 0.5053, 0.0042, 0.5911], ["Ga", 0.6703, 0.339, 0.5914], ["Ga", 0.8374, 0.673, 0.5897], ["Ga", 0.8373, 0.1732, 0.5912], ["N", 0.1663, 0.6682, 0.5757], ["N", 0.336, 0.9955, 0.5771], ["N", 0.1736, 0.1647, 0.5745], ["N", 0.3351, 0.5002, 0.5757], ["N", 0.5069, 0.8373, 0.5783], ["N", 0.5051, 0.3371, 0.5758], ["N", 0.6705, 0.6734, 0.5762], ["N", 0.839, 0.007, 0.5771], ["N", 0.6706, 0.1706, 0.5767], ["N", 0.8362, 0.5047, 0.5766], ["N", 0.0048, 0.8356, 0.5761], ["N", 0.0047, 0.3341, 0.5771], ["Ga", 0.1661, 0.6673, 0.5351], ["Ga", 0.3332, 0.9981, 0.5357], ["Ga", 0.1676, 0.1663, 0.5343], ["Ga", 0.3338, 0.4997, 0.5351], ["Ga", 0.5018, 0.8347, 0.536], ["Ga", 0.5013, 0.3343, 0.5352], ["Ga", 0.6672, 0.6679, 0.5354], ["Ga", 0.8336, 0.0011, 0.5356], ["Ga", 0.6671, 0.1675, 0.5358], ["Ga", 0.833, 0.5005, 0.5356], ["Ga", 0.001, 0.833, 0.5353], ["Ga", 0.0003, 0.333, 0.5355], ["N", 0.0, 0.5, 0.5218], ["N", 0.1667, 0.8333, 0.5218], ["N", 0.0, 0.0, 0.5218], ["N", 0.1667, 0.3333, 0.5218], ["N", 0.3333, 0.6667, 0.5218], ["N", 0.3333, 0.1667, 0.5218], ["N", 0.5, 0.5, 0.5218], ["N", 0.6667, 0.8333, 0.5218], ["N", 0.5, 0.0, 0.5218], ["N", 0.6667, 0.3333, 0.5218], ["N", 0.8333, 0.6667, 0.5218], ["N", 0.8333, 0.1667, 0.5218], ["Ga", 0.0, 0.5, 0.4807], ["Ga", 0.1667, 0.8333, 0.4807], ["Ga", 0.0, 0.0, 0.4807], ["Ga", 0.1667, 0.3333, 0.4807], ["Ga", 0.3333, 0.6667, 0.4807], ["Ga", 0.3333, 0.1667, 0.4807], ["Ga", 0.5, 0.5, 0.4807], ["Ga", 0.6667, 0.8333, 0.4807], ["Ga", 0.5, 0.0, 0.4807], ["Ga", 0.6667, 0.3333, 0.4807], ["Ga", 0.8333, 0.6667, 0.4807], ["Ga", 0.8333, 0.1667, 0.4807], ["N", 0.1667, 0.6667, 0.4672], ["N", 0.3333, 1.0, 0.4672], ["N", 0.1667, 0.1667, 0.4672], ["N", 0.3333, 0.5, 0.4672], ["N", 0.5, 0.8333, 0.4672], ["N", 0.5, 0.3333, 0.4672], ["N", 0.6667, 0.6667, 0.4672], ["N", 0.8333, 1.0, 0.4672], ["N", 0.6667, 0.1667, 0.4672], ["N", 0.8333, 0.5, 0.4672], ["N", 0.0, 0.8333, 0.4672], ["N", 1.0, 0.3333, 0.4672], ["Ga", 0.1667, 0.6667, 0.4261], ["Ga", 0.3333, 1.0, 0.4261], ["Ga", 0.1667, 0.1667, 0.4261], ["Ga", 0.3333, 0.5, 0.4261], ["Ga", 0.5, 0.8333, 0.4261], ["Ga", 0.5, 0.3333, 0.4261], ["Ga", 0.6667, 0.6667, 0.4261], ["Ga", 0.8333, 1.0, 0.4261], ["Ga", 0.6667, 0.1667, 0.4261], ["Ga", 0.8333, 0.5, 0.4261], ["Ga", 0.0, 0.8333, 0.4261], ["Ga", 1.0, 0.3333, 0.4261], ["N", 0.0, 0.5, 0.4126], ["N", 0.1667, 0.8333, 0.4126], ["N", 0.0, 0.0, 0.4126], ["N", 0.1667, 0.3333, 0.4126], ["N", 0.3333, 0.6667, 0.4126], ["N", 0.3333, 0.1667, 0.4126], ["N", 0.5, 0.5, 0.4126], ["N", 0.6667, 0.8333, 0.4126], ["N", 0.5, 0.0, 0.4126], ["N", 0.6667, 0.3333, 0.4126], ["N", 0.8333, 0.6667, 0.4126], ["N", 0.8333, 0.1667, 0.4126], ["Ga", 0.0, 0.5, 0.3715], ["Ga", 0.1667, 0.8333, 0.3715], ["Ga", 0.0, 0.0, 0.3715], ["Ga", 0.1667, 0.3333, 0.3715], ["Ga", 0.3333, 0.6667, 0.3715], ["Ga", 0.3333, 0.1667, 0.3715], ["Ga", 0.5, 0.5, 0.3715], ["Ga", 0.6667, 0.8333, 0.3715], ["Ga", 0.5, 0.0, 0.3715], ["Ga", 0.6667, 0.3333, 0.3715], ["Ga", 0.8333, 0.6667, 0.3715], ["Ga", 0.8333, 0.1667, 0.3715], ["N", 0.1667, 0.6667, 0.358], ["N", 0.3333, 1.0, 0.358], ["N", 0.1667, 0.1667, 0.358], ["N", 0.3333, 0.5, 0.358], ["N", 0.5, 0.8333, 0.358], ["N", 0.5, 0.3333, 0.358], ["N", 0.6667, 0.6667, 0.358], ["N", 0.8333, 1.0, 0.358], ["N", 0.6667, 0.1667, 0.358], ["N", 0.8333, 0.5, 0.358], ["N", 0.0, 0.8333, 0.358], ["N", 1.0, 0.3333, 0.358], ["H", 0.3333, 1.0, 0.3366], ["H", 0.1667, 0.1667, 0.3366], ["H", 0.3333, 0.5, 0.3366], ["H", 0.5, 0.8333, 0.3366], ["H", 0.6667, 0.6667, 0.3366], ["H", 0.6667, 0.1667, 0.3366], ["H", 0.8333, 0.5, 0.3366], ["H", 0.0, 0.8333, 0.3366], ["H", 1.0, 0.3333, 0.3366], ["Ga", 0.9957, 0.4994, 0.0021], ["Ga", 0.1613, 0.829, 0.0018], ["Ga", 0.9981, 0.9963, 0.9965], ["Ga", 0.1614, 0.3296, 0.0007], ["Ga", 0.3298, 0.6643, 0.0017], ["Ga", 0.3302, 0.1622, 0.0036], ["Ga", 0.4942, 0.4962, 0.999], ["Ga", 0.6627, 0.8305, 0.9988], ["Ga", 0.4997, 0.9978, 0.9993], ["Ga", 0.6632, 0.3339, 0.9995], ["Ga", 0.826, 0.6643, 0.9969], ["Ga", 0.8302, 0.1709, 0.0005], ["N", 0.1631, 0.6646, 0.0144], ["N", 0.331, 0.9947, 0.0138], ["N", 0.1615, 0.1617, 0.014], ["N", 0.3286, 0.4968, 0.0138], ["N", 0.4982, 0.8315, 0.0135], ["N", 0.4964, 0.3312, 0.0142], ["N", 0.662, 0.6644, 0.0128], ["N", 0.8317, 0.0008, 0.0114], ["N", 0.6638, 0.1672, 0.0139], ["N", 0.8304, 0.5023, 0.0134], ["N", 0.993, 0.8286, 0.0126], ["N", 0.9981, 0.3337, 0.014], ["Ga", 0.1664, 0.6665, 0.0552], ["Ga", 0.3338, 0.9991, 0.0549], ["Ga", 0.165, 0.1654, 0.0547], ["Ga", 0.3333, 0.4993, 0.0546], ["Ga", 0.5007, 0.8337, 0.0544], ["Ga", 0.5005, 0.334, 0.0548], ["Ga", 0.6664, 0.6664, 0.0538], ["Ga", 0.8335, 0.9999, 0.0534], ["Ga", 0.6663, 0.1671, 0.0545], ["Ga", 0.8324, 0.5011, 0.0543], ["Ga", 0.9977, 0.8325, 0.0538], ["Ga", 0.9999, 0.3332, 0.0549], ["N", 0.0, 0.5, 0.0681], ["N", 0.1667, 0.8333, 0.0681], ["N", 0.0, 0.0, 0.0681], ["N", 0.1667, 0.3333, 0.0681], ["N", 0.3333, 0.6667, 0.0681], ["N", 0.3333, 0.1667, 0.0681], ["N", 0.5, 0.5, 0.0681], ["N", 0.6667, 0.8333, 0.0681], ["N", 0.5, 0.0, 0.0681], ["N", 0.6667, 0.3333, 0.0681], ["N", 0.8333, 0.6667, 0.0681], ["N", 0.8333, 0.1667, 0.0681], ["Ga", 0.0, 0.5, 0.1092], ["Ga", 0.1667, 0.8333, 0.1092], ["Ga", 0.0, 0.0, 0.1092], ["Ga", 0.1667, 0.3333, 0.1092], ["Ga", 0.3333, 0.6667, 0.1092], ["Ga", 0.3333, 0.1667, 0.1092], ["Ga", 0.5, 0.5, 0.1092], ["Ga", 0.6667, 0.8333, 0.1092], ["Ga", 0.5, 0.0, 0.1092], ["Ga", 0.6667, 0.3333, 0.1092], ["Ga", 0.8333, 0.6667, 0.1092], ["Ga", 0.8333, 0.1667, 0.1092], ["N", 0.1667, 0.6667, 0.1227], ["N", 0.3333, 1.0, 0.1227], ["N", 0.1667, 0.1667, 0.1227], ["N", 0.3333, 0.5, 0.1227], ["N", 0.5, 0.8333, 0.1227], ["N", 0.5, 0.3333, 0.1227], ["N", 0.6667, 0.6667, 0.1227], ["N", 0.8333, 1.0, 0.1227], ["N", 0.6667, 0.1667, 0.1227], ["N", 0.8333, 0.5, 0.1227], ["N", 0.0, 0.8333, 0.1227], ["N", 1.0, 0.3333, 0.1227], ["Ga", 0.1667, 0.6667, 0.1638], ["Ga", 0.3333, 1.0, 0.1638], ["Ga", 0.1667, 0.1667, 0.1638], ["Ga", 0.3333, 0.5, 0.1638], ["Ga", 0.5, 0.8333, 0.1638], ["Ga", 0.5, 0.3333, 0.1638], ["Ga", 0.6667, 0.6667, 0.1638], ["Ga", 0.8333, 1.0, 0.1638], ["Ga", 0.6667, 0.1667, 0.1638], ["Ga", 0.8333, 0.5, 0.1638], ["Ga", 0.0, 0.8333, 0.1638], ["Ga", 1.0, 0.3333, 0.1638], ["N", 0.0, 0.5, 0.1773], ["N", 0.1667, 0.8333, 0.1773], ["N", 0.0, 0.0, 0.1773], ["N", 0.1667, 0.3333, 0.1773], ["N", 0.3333, 0.6667, 0.1773], ["N", 0.3333, 0.1667, 0.1773], ["N", 0.5, 0.5, 0.1773], ["N", 0.6667, 0.8333, 0.1773], ["N", 0.5, 0.0, 0.1773], ["N", 0.6667, 0.3333, 0.1773], ["N", 0.8333, 0.6667, 0.1773], ["N", 0.8333, 0.1667, 0.1773], ["Ga", 0.0, 0.5, 0.2184], ["Ga", 0.1667, 0.8333, 0.2184], ["Ga", 0.0, 0.0, 0.2184], ["Ga", 0.1667, 0.3333, 0.2184], ["Ga", 0.3333, 0.6667, 0.2184], ["Ga", 0.3333, 0.1667, 0.2184], ["Ga", 0.5, 0.5, 0.2184], ["Ga", 0.6667, 0.8333, 0.2184], ["Ga", 0.5, 0.0, 0.2184], ["Ga", 0.6667, 0.3333, 0.2184], ["Ga", 0.8333, 0.6667, 0.2184], ["Ga", 0.8333, 0.1667, 0.2184], ["N", 0.1667, 0.6667, 0.2319], ["N", 0.3333, 1.0, 0.2319], ["N", 0.1667, 0.1667, 0.2319], ["N", 0.3333, 0.5, 0.2319], ["N", 0.5, 0.8333, 0.2319], ["N", 0.5, 0.3333, 0.2319], ["N", 0.6667, 0.6667, 0.2319], ["N", 0.8333, 1.0, 0.2319], ["N", 0.6667, 0.1667, 0.2319], ["N", 0.8333, 0.5, 0.2319], ["N", 0.0, 0.8333, 0.2319], ["N", 1.0, 0.3333, 0.2319], ["H", 0.3333, 1.0, 0.2533], ["H", 0.1667, 0.1667, 0.2533], ["H", 0.3333, 0.5, 0.2533], ["H", 0.5, 0.8333, 0.2533], ["H", 0.6667, 0.6667, 0.2533], ["H", 0.6667, 0.1667, 0.2533], ["H", 0.8333, 0.5, 0.2533], ["H", 0.0, 0.8333, 0.2533], ["H", 1.0, 0.3333, 0.2533], ["O", 0.6682, 0.4406, 0.739], ["O", 0.2989, 0.2734, 0.9161], ["O", 0.6907, 0.9702, 0.7422], ["O", 0.3793, 0.8036, 0.7407], ["Mg", 0.0665, 0.318, 0.7379], ["Al", 0.1572, 0.644, 0.6408], ["O", 0.6509, 0.8273, 0.9592], ["O", 0.7919, 0.1573, 0.8013], ["O", 0.2047, 0.4553, 0.6691], ["O", 0.4484, 0.6938, 0.6946], ["Mg", 0.0067, 0.499, 0.8897], ["Mg", 0.3884, 0.8792, 0.8385], ["O", 0.9721, 0.5165, 0.8184], ["Al", 0.8723, 0.8632, 0.6431], ["O", 0.2308, 0.986, 0.9147], ["O", 0.9252, 0.8601, 0.6775], ["Al", 0.1538, 0.3988, 0.8591], ["O", 0.5068, 0.519, 0.6274], ["N", 0.476, 0.4753, 0.9591], ["Al", 0.1612, 0.6595, 0.9499], ["Mg", 0.6574, 0.3766, 0.6994], ["O", 0.5412, 0.1499, 0.9049], ["O", 0.9998, 0.5085, 0.962], ["O", 0.3143, 0.882, 0.876], ["O", 0.6107, 0.6535, 0.8357], ["N", 0.8182, 0.0416, 0.9126], ["Mg", 0.2055, 0.8278, 0.7338], ["O", 0.8353, 0.3689, 0.9111], ["Al", 0.512, 0.1821, 0.6439], ["Al", 0.1477, 0.5564, 0.8184], ["Mg", 0.5134, 0.9292, 0.7667], ["Al", 0.8363, 0.3564, 0.6449], ["Mg", 0.8396, 0.7058, 0.7062], ["Mg", 0.7793, 0.7521, 0.8115], ["Mg", 0.9833, 0.1525, 0.9417], ["Mg", 0.8342, 0.2006, 0.6992], ["Mg", 0.6016, 0.7475, 0.8726], ["Mg", 0.3309, 0.4929, 0.6389], ["Mg", 0.9757, 0.5002, 0.7148], ["Mg", 0.7996, 0.1947, 0.8902], ["Mg", 0.0156, 0.9937, 0.8369], ["Al", 0.2351, 0.9325, 0.8009], ["Mg", 0.471, 0.6936, 0.8191], ["O", 0.8124, 0.9053, 0.7876], ["O", 0.1777, 0.673, 0.6767], ["N", 0.6736, 0.3496, 0.9599], ["O", 0.4662, 0.523, 0.7517], ["O", 0.7879, 0.6557, 0.9578], ["O", 0.8229, 0.7001, 0.6276], ["Mg", 0.0304, 0.6918, 0.8375], ["O", 0.9676, 0.9777, 0.738], ["O", 0.5362, 0.0347, 0.631], ["O", 0.7357, 0.2493, 0.8541], ["Al", 0.8378, 0.3606, 0.9477], ["Mg", 0.5082, 0.1662, 0.9447], ["Mg", 0.5526, 0.2753, 0.7622], ["Al", 0.6846, 0.0247, 0.6459], ["Mg", 0.4713, 0.6579, 0.9451], ["Al", 0.8762, 0.9862, 0.8819], ["O", 0.1584, 0.302, 0.9622], ["O", 0.6919, 0.5833, 0.7909], ["O", 0.4034, 0.0354, 0.8165], ["Al", 0.8215, 0.6716, 0.8679], ["Al", 0.6456, 0.568, 0.7562], ["Al", 0.6461, 0.4916, 0.945], ["O", 0.8852, 0.3083, 0.7351], ["Al", 0.7979, 0.8971, 0.7503], ["O", 0.1911, 0.9226, 0.7662], ["N", 0.8349, 0.0084, 0.8449], ["O", 0.52, 0.0135, 0.9612], ["Mg", 0.5243, 0.5766, 0.7053], ["Mg", 0.1108, 0.8101, 0.6789], ["Al", 0.2305, 0.1972, 0.8836], ["Mg", 0.5443, 0.8837, 0.7098], ["O", 0.4636, 0.7742, 0.8545], ["N", 0.1847, 0.2708, 0.762], ["O", 0.1617, 0.8198, 0.9616], ["O", 0.9215, 0.7839, 0.838], ["O", 0.4055, 0.3827, 0.8168], ["N", 0.6718, 0.3453, 0.6313], ["Mg", 0.1191, 0.0591, 0.7669], ["O", 0.0274, 0.0055, 0.6271], ["Al", 0.195, 0.1466, 0.6405], ["Al", 0.3394, 0.3437, 0.7408], ["O", 0.1464, 0.7927, 0.6304], ["Mg", 0.1376, 0.7999, 0.8971], ["Mg", 0.6025, 0.1434, 0.8091], ["N", 0.0084, 0.9858, 0.9565], ["Al", 0.5869, 0.4822, 0.8209], ["O", 0.1699, 0.0477, 0.8115], ["O", 0.2929, 0.5846, 0.7961], ["O", 0.6812, 0.0281, 0.682], ["Mg", 0.3304, 0.7026, 0.8854], ["Mg", 0.0241, 0.0349, 0.7], ["Al", 0.3762, 0.0492, 0.8901], ["O", 0.9689, 0.6559, 0.8783], ["O", 0.0624, 0.0587, 0.8771], ["O", 0.2814, 0.3665, 0.8699], ["O", 0.3533, 0.162, 0.8674], ["O", 0.3947, 0.221, 0.7332], ["O", 0.2549, 0.9535, 0.7019], ["O", 0.8344, 0.3701, 0.682], ["O", 0.503, 0.2064, 0.6801], ["O", 0.9935, 0.4942, 0.6288], ["O", 0.6191, 0.4729, 0.9082], ["Mg", 0.6621, 0.3436, 0.8864], ["Mg", 0.676, 0.0083, 0.9432], ["O", 0.1688, 0.5246, 0.7257], ["O", 0.1642, 0.6506, 0.9134], ["Mg", 0.6669, 0.5286, 0.6452], ["O", 0.2033, 0.2986, 0.6254], ["O", 0.2037, 0.7708, 0.8171], ["Mg", 0.7807, 0.4042, 0.8281], ["O", 0.1024, 0.362, 0.8235], ["Al", 0.3137, 0.3085, 0.9512], ["O", 0.2992, 0.6405, 0.6253], ["Mg", 0.8174, 0.8348, 0.9379], ["Mg", 0.3272, 0.6124, 0.7539], ["O", 0.1828, 0.5725, 0.8574], ["O", 0.335, 0.4062, 0.7072], ["O", 0.0182, 0.2146, 0.7002], ["O", 0.6703, 0.5525, 0.6856], ["O", 0.3504, 0.1502, 0.6269], ["O", 0.3214, 0.1495, 0.963], ["Mg", 0.2482, 0.3743, 0.7982], ["O", 0.7199, 0.7237, 0.7357], ["Al", 0.2646, 0.5953, 0.6935], ["O", 0.793, 0.7904, 0.8891], ["O", 0.0039, 0.6901, 0.7138], ["O", 0.3104, 0.6605, 0.963], ["O", 0.5798, 0.1239, 0.7668], ["O", 0.7093, 0.501, 0.852], ["O", 0.9955, 0.3159, 0.8764], ["Al", 0.7447, 0.9838, 0.8115], ["Al", 0.188, 0.3072, 0.6858], ["Mg", 0.4378, 0.4592, 0.8985], ["Mg", 0.9002, 0.2295, 0.8369], ["Mg", 0.7679, 0.1676, 0.7607], ["O", 0.5607, 0.891, 0.8042], ["O", 0.8235, 0.1909, 0.6316], ["O", 0.4616, 0.6464, 0.9042], ["O", 0.8407, 0.2035, 0.9609], ["Al", 0.3411, 0.1334, 0.6992], ["N", 0.2096, 0.1568, 0.6778], ["Al", 0.1692, 0.9826, 0.9485], ["O", 0.7267, 0.8959, 0.6314], ["O", 0.6004, 0.3227, 0.8074], ["Mg", 0.3719, 0.1949, 0.8263]]}, "definitions": "The barrier for holes is the channel's valence edge less the insulator's, and that for electrons is the insulator's conduction edge less the channel's. By our own rule, the glass's valence edge passes over one filled level for every 20 anions, which in oxides usually puts it 0.2 to 0.7 eV under the highest, and with nitrogen can put it further. Its conduction edge passes over up to as many empty levels that are spread over fewer than ten atoms.", "run_times": ["r²SCAN and HSE06 on the channel's crystal (4 atoms): 11 s on 16 vCPUs (Intel Xeon).", "melt, quench and vibrations of the glass with PET-MAD, 6 runs (129 atoms): 2,549 to 3,671 s each on 4 vCPUs (AMD EPYC).", "r²SCAN relaxation of the glass in the DFT code, 6 runs (129 atoms): 149 to 691 s each on 16 vCPUs (Intel Xeon).", "levels of the glass in the DFT code, once with HSE06 and twice with dielectric-dependent PBE0, 6 runs (129 atoms): 318 to 436 s each on 16 vCPUs (Intel Xeon).", "melt and quench of the insulator on the channel with PET-MAD, 10 runs (316 atoms): 1,097 to 2,435 s each on 16 vCPUs (AMD EPYC, Intel Xeon).", "r²SCAN relaxation of the stack in the DFT code, 10 runs (406 atoms): 398 to 680 s each on 16 vCPUs (Intel Xeon)."]}